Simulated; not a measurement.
{"formula": "MgPd5Cu4", "space_group": "P4/mmm", "property": "relaxed structure and formation energy", "method": {"name": "r²SCAN", "program": "dft", "known_error": "On alloys and other crystals with few anions or none in our tests, it missed measured formation enthalpies by 0.05 eV per atom and volumes by 1.5% on average. Its competing phases and elements may have used any of our builds. Put on one zero, their energies agreed within 0.13 meV per atom in nine of ten, but about one magnetic run in fifty ended in another state."}, "notes": ["A learned potential took the relaxation's first steps, and DFT finished it. No distortion of lower symmetry was looked for, except any that an order of spins or orbitals brings, so the crystal may be unstable against one.", "The hull is built from a list of measured and predicted phases of these elements, in the same method. Most of those were relaxed by a learned potential and then loosely by DFT, which in a few left the potential's cell as it was.", "In our tests the cohesive energies of 22 transition metals missed by 0.4 eV per atom on average, and a compound carries its elements' errors in proportion.", "The states at the Fermi level are averaged over about 0.1 eV.", "A label such as Pd1 counts that element's sites, in the structure's order.", "The formation energy is relative to hcp Mg, fcc Pd (ferromagnetic in r²SCAN, unlike the real metal; the moments lower that metal by about 10 meV per Pd atom) and fcc Cu.", "Our list of phases has no other structure of this formula, so none was compared."], "values": {"formation_energy_eV_per_atom": -0.265, "energy_above_hull_meV_per_atom": 16, "cohesive_energy_eV_per_atom": 4.04, "band_gap_eV": 0.0, "states_at_fermi_level_per_eV_per_atom": 0.26, "unenhanced_sommerfeld_coefficient_mJ_per_K2_per_mol_of_atoms": 0.61, "density_g_per_cm3": 9.87, "volume_Å3_per_atom": 13.64, "magnetic_order": "none", "dimensions_of_bonding": 3, "is_polar": false, "nearest_neighbours_Å": {"Pd–Cu": 2.57, "Mg–Pd": 2.68}, "neighbours": {"Mg": "8 Pd at 2.68 Å, 4 Mg at 3.03 Å and 2 Cu at 3.09 Å", "Pd1": "8 Cu at 2.59 Å and 6 Pd (2 at 2.90 and 4 at 3.03 Å)", "Pd2": "4 Cu at 2.61 Å, 4 Mg at 2.68 Å and 5 Pd (1 at 2.91 and 4 at 3.03 Å)", "Pd3": "8 Cu (4 at 2.57 and 4 at 2.59 Å) and 6 Pd (1 at 2.90, 1 at 2.91 and 4 at 3.03 Å)", "Cu1": "8 Pd (4 at 2.57 and 4 at 2.61 Å), 5 Cu (1 at 2.88 and 4 at 3.03 Å) and 1 Mg at 3.09 Å", "Cu2": "8 Pd at 2.59 Å and 6 Cu (1 at 2.88, 1 at 2.89 and 4 at 3.03 Å)"}, "lowest_mixture_of_other_formulas": [{"formula": "MgPd6Cu5", "space_group": "Cmmm", "share_of_atoms": 0.8, "formation_energy_eV_per_atom": -0.258, "structure_is_from": "OQMD"}, {"formula": "MgPd3Cu2", "space_group": "P-3m1", "share_of_atoms": 0.2, "formation_energy_eV_per_atom": -0.376, "structure_is_from": "OQMD"}], "energy_above_that_mixture_meV_per_atom": 16}, "structure": {"cell": {"a": 3.032, "c": 14.838}, "sites": [["Mg", "1a", 0, 0, 0], ["Pd", "1d", 0.5, 0.5, 0.5], ["Pd", "2h", 0.5, 0.5, 0.1083], ["Pd", "2h", 0.5, 0.5, 0.3043], ["Cu", "2g", 0, 0, 0.2084], ["Cu", "2g", 0, 0, 0.4025]], "relaxed_in": "r²SCAN", "before_relaxation": {"source": "a calculated one from the Alexandria database", "space_group": "P4/mmm", "cell": {"a": 3.063, "c": 15.097}, "sites": [["Mg", "1a", 0, 0, 0], ["Pd", "1d", 0.5, 0.5, 0.5], ["Pd", "2h", 0.5, 0.5, 0.1078], ["Pd", "2h", 0.5, 0.5, 0.3041], ["Cu", "2g", 0, 0, 0.2081], ["Cu", "2g", 0, 0, 0.4026]]}}, "notes_on_the_results": {"notes": ["The relaxed crystal is itself among the listed phases, one from Alexandria.", "No lower state came from starting with parallel spins."]}, "run_times": {"relaxation_and_ground_state": ["The learned potential PET-MAD, first guess at the structure, which DFT may not use (10 atoms): 12 s on 4 vCPUs (AMD EPYC).", "r²SCAN single point, 5 runs (10 atoms): from 11 s (256 k-points, light settings) to 21 s (676 k-points) on 4 vCPUs (AMD EPYC), summing to 78 s.", "r²SCAN relaxation (10 atoms, 288 k-points, 4 steps): 22 s on 4 vCPUs (AMD EPYC).", "r²SCAN single point with band energies (10 atoms, 324 k-points, bands at 169 k-points): 12 s on 16 vCPUs (AMD EPYC).", "Together these used 11 vCPU-minutes."]}}